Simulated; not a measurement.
{"material": "P-6m2 TaN(11-20) on P4₂/n Nb₃Si(110)", "family": "joints between two conductors", "design": {"substrate": "Nb3Si", "film": "TaN P-6m2", "fit": 1}, "method": "One abrupt interface between two stoichiometric slabs in vacuum, at 0 K, with the film strained to the substrate. Indices are on the axes of each space group's standard setting. Each crystal was relaxed beforehand in r²SCAN+rVV10 in VASP. The learned potential PET-MAD ranked its faces and endings, and with D3 chose the arrangement, and but for magnetic metals and some other magnets set the film's thinning and inner displacements and each slab's far face, which DFT holds as they are. r²SCAN+rVV10 in our DFT code (PAW, 480 eV, dipole correction) relaxed up to 6 Å on each side of the interface, and the same atoms of each slab alone, for up to three pairs of endings. The values are those of the pair with the highest work of separation less the cost of its two cuts, which is the potential's less what the bare slabs gain in DFT.", "check_against_measurements": {"summary": "The works were compared with published values for 30 pairs. The 6 pairs of solid elements, whose values rest on estimated surface energies, were 0.27 J/m² off (root mean square), but the 24 of a metal on a carbide, nitride or boride, mostly measured as liquid drops and then raised by 28% (the median by which the solid metals' calculated surface energies exceed their liquids' measured surface tensions), were 1.3 J/m² too high on average, and their differences hardly beat predicting none (1.15 against 1.26 J/m²). The work functions of 41 faces, nearly all of elements, were 0.31 eV off, and 0.11 eV too low on average. Works between other compounds, and the distance, are unchecked. About a fifth of the library was added after this comparison: most of its magnets, ordered alloys and semimetals, every crystal of over 24 atoms, and those with Pr, Nd or a noble gas.", "properties": {"work of separation": {"bar": "missed, with an error in a change of 1.18 J/m², against a bar of 0.45 and 1.44 for predicting no change", "least_change_taken_as_resolved": "1.45 J/m²"}, "contact potential": {"bar": "missed, with an error in a change of 0.41 eV, against a bar of 0.30 and 0.82 for predicting no change", "least_change_taken_as_resolved": "0.45 eV"}}}, "warnings": ["Only those faces of Nb₃Si that have small cells were tried, so it may have one of lower energy.", "Nothing tests how far the two crystals would react in time, or whether this interface could be grown. Other faces, endings or oxygen contents can give very different values."], "substrate": {"formula": "Nb3Si", "space_group": "P4_2/n", "lattice_lengths_A": [10.206, 10.206, 5.192], "face": "(110)", "cells_in_the_ending": 1, "outer_planes_before_relaxing": "Nb₆, Nb₂ at 0.3 Å, Nb₂ at 1.5 Å, Si₂ at 2.1 Å", "on_the_relaxed_bare_face": "each element's outermost atom lies at a depth of 0.0 Å for Nb and 2.1 Å for Si", "bare_work_function_eV": 4.45}, "film": {"formula": "TaN", "space_group": "P-6m2", "lattice_lengths_A": [2.931, 2.931, 2.881], "face": "(11-20)", "cells_in_the_ending": 1, "outer_planes_before_relaxing": "TaN, TaN at 1.5 Å, TaN at 2.9 Å", "on_the_relaxed_bare_face": "each element's outermost atom lies at a depth of 0.0 Å for Ta and 0.1 Å for N", "note": "The lattice lengths are the unstrained crystal's, and the bare levels the strained film's.", "bare_work_function_eV": 4.78}, "fit": "5 cells of TaN(11-20) on 1 of Nb₃Si(110), with [1-100] along [001], in 74.9 Å² and 144 atoms; the film is strained by +2.3% and +0.2% in the plane and −0.4% along its normal", "values": {"work_of_separation_J_per_m2": 4.45, "shortest_distance_across_A": 2.29, "contact_potential_eV": 0.32}, "standard_errors": {}, "definitions": {"work_of_separation_J_per_m2": "The energy to part the interface into two relaxed slabs, with the film still strained.", "shortest_distance_across_A": "The shortest distance between an atom of the substrate and one of the film.", "contact_potential_eV": "The film's work function less the substrate's, on the bare faces that join."}, "search": ["the learned potential PET-MAD, with D3's dispersion, relaxed 30 placings of 3 pairs of endings, and has a work of separation of 4.87 J/m² for this one", "Nb₃Si ends, before relaxing and in one cell of its face, in Nb₆, Nb₂ at 0.3 Å, Nb₂ at 1.5 Å, Si₂ at 2.1 Å", "TaN ends, before relaxing and in one cell of its face, in TaN, TaN at 1.5 Å, TaN at 2.9 Å"], "other_endings": ["in the same DFT with Nb₃Si ending in Nb₄, Nb₂Si₂ at 0.5 Å, Si₂ at 1.0 Å, Nb₂ at 1.6 Å, which ranks 0.39 J/m² behind: contact potential +1.03 eV and work of separation 3.89 J/m², with a bare work function of 3.74 eV for Nb₃Si and N–Nb nearest across (its joined cell's furthest atom, of Nb, moved 1.12 Å)", "in the same DFT with Nb₃Si ending in Nb₂, Si₂ at 0.6 Å, Nb₂Si₂ at 1.1 Å, Nb₄ at 1.5 Å, which ranks 0.94 J/m² behind: contact potential +0.68 eV and work of separation 3.52 J/m², with a bare work function of 4.09 eV for Nb₃Si and N–Si nearest across (its joined cell's furthest atom, of Nb, moved 1.03 Å)"], "bonding": "shortest distance across 2.29 Å (N–Nb, the film's atom first); contacts within 1.17 times their covalent radii and 0.7 Å of both atoms' shortest: N–Nb 16.0 per nm² at 2.29–2.56 Å, Ta–Nb 18.7 per nm² at 2.65–3.28 Å", "structure": {"cell_A": [[5.192, 0.0, 0.0], [0.0, 14.434, 0.0], [0.0, 0.0, 38.4]], "symbols": "Nb Nb Si Si Si Si Nb Nb Nb Nb Nb Nb Nb Nb Nb Nb Nb Nb Si Si Si Si Nb Nb Nb Nb Nb Nb Nb Nb Nb Nb Nb Nb Si Si Si Si Nb Nb Nb Nb Nb Nb Nb Nb Nb Nb Nb Nb Si Si Si Si Nb Nb Nb Nb Nb Nb Nb Nb Nb Nb Ta N Ta N Ta N Ta N Ta N Ta N Ta N Ta N Ta N Ta N Ta N Ta N Ta N Ta N Ta N Ta N Ta N Ta N Ta N Ta N Ta N Ta N Ta N Ta N Ta N Ta N Ta N Ta N Ta N Ta N Ta N Ta N Ta N Ta N Ta N Ta N Ta N Ta N Ta N Ta N", "substrate_atoms": 64, "positions_from_the_learned_potential_A": [[5.0, 3.41, 6.89], [2.79, 10.63, 6.89], [3.64, 1.24, 6.9], [4.15, 8.45, 6.9], [1.37, 5.52, 7.35], [1.23, 12.74, 7.34], [1.09, 0.95, 7.58], [1.51, 8.17, 7.58], [4.0, 6.04, 7.77], [3.79, 13.26, 7.77], [2.59, 3.42, 8.18], [0.01, 10.64, 8.18], [0.14, 3.82, 9.52], [2.45, 11.04, 9.51], [4.04, 1.19, 9.56], [3.75, 8.41, 9.56], [1.43, 6.34, 9.88], [1.17, 13.56, 9.88], [1.48, 1.69, 10.02], [1.11, 8.91, 10.02], [4.05, 5.96, 10.39], [3.74, 13.18, 10.39], [2.79, 3.7, 11.07], [5.0, 10.92, 11.07], [2.67, 0.69, 12.16], [5.12, 7.91, 12.16], [0.17, 2.3, 12.25], [2.42, 9.51, 12.25], [2.42, 12.14, 12.42], [0.17, 4.92, 12.42], [5.12, 13.74, 12.5], [2.67, 6.52, 12.5], [5.02, 10.74, 13.64], [2.77, 3.52, 13.64], [3.74, 8.5, 14.26], [4.05, 1.28, 14.26], [1.14, 12.75, 14.66], [1.45, 5.53, 14.66], [1.19, 8.17, 14.83], [1.41, 0.93, 14.8], [3.78, 13.27, 14.97], [4.01, 6.07, 14.96], [2.54, 10.67, 15.31], [0.06, 3.44, 15.28], [0.06, 10.95, 16.73], [2.54, 3.72, 16.57], [4.05, 8.42, 16.88], [3.76, 1.08, 16.9], [1.37, 13.4, 17.08], [1.33, 6.31, 17.08], [1.48, 8.97, 17.29], [1.08, 1.62, 17.27], [4.02, 13.01, 17.57], [3.94, 5.91, 17.57], [2.81, 10.88, 18.54], [4.96, 3.62, 18.39], [2.63, 7.82, 19.24], [0.09, 0.92, 19.79], [0.21, 9.4, 19.73], [2.53, 2.32, 19.23], [2.3, 4.95, 19.28], [0.16, 12.22, 19.81], [5.17, 6.38, 19.9], [2.51, 13.93, 19.31], [0.19, 9.4, 31.51], [3.9, 10.84, 31.48], [2.94, 9.4, 30.21], [1.21, 10.84, 30.2], [0.33, 9.4, 28.7], [3.79, 10.84, 28.68], [2.92, 9.4, 27.26], [1.21, 10.84, 27.25], [0.32, 9.4, 25.78], [3.8, 10.84, 25.79], [2.91, 9.4, 24.34], [1.18, 10.84, 24.33], [0.31, 9.4, 22.8], [3.77, 10.84, 22.87], [2.86, 9.44, 21.43], [1.14, 10.84, 21.37], [0.19, 12.29, 31.51], [3.9, 13.73, 31.48], [2.94, 12.29, 30.21], [1.21, 13.73, 30.2], [0.33, 12.29, 28.7], [3.79, 13.73, 28.68], [2.92, 12.29, 27.26], [1.21, 13.73, 27.25], [0.32, 12.28, 25.78], [3.8, 13.72, 25.8], [2.91, 12.28, 24.35], [1.19, 13.72, 24.34], [0.3, 12.28, 22.82], [3.76, 13.69, 22.9], [2.84, 12.24, 21.46], [1.18, 13.73, 21.34], [0.19, 0.74, 31.51], [3.9, 2.18, 31.48], [2.94, 0.74, 30.21], [1.21, 2.18, 30.2], [0.33, 0.74, 28.7], [3.79, 2.18, 28.68], [2.92, 0.74, 27.26], [1.21, 2.18, 27.25], [0.33, 0.74, 25.79], [3.81, 2.18, 25.81], [2.92, 0.73, 24.38], [1.2, 2.18, 24.36], [0.34, 0.74, 22.84], [3.82, 2.19, 22.93], [2.88, 0.73, 21.59], [1.27, 2.13, 21.45], [0.19, 3.63, 31.51], [3.9, 5.07, 31.48], [2.94, 3.63, 30.21], [1.21, 5.07, 30.2], [0.33, 3.63, 28.7], [3.79, 5.07, 28.68], [2.92, 3.63, 27.26], [1.21, 5.07, 27.25], [0.34, 3.63, 25.79], [3.81, 5.07, 25.81], [2.93, 3.63, 24.38], [1.2, 5.07, 24.36], [0.36, 3.62, 22.83], [3.82, 5.07, 22.94], [2.91, 3.63, 21.58], [1.26, 5.11, 21.46], [0.19, 6.51, 31.51], [3.9, 7.96, 31.48], [2.94, 6.52, 30.21], [1.21, 7.96, 30.2], [0.33, 6.51, 28.7], [3.79, 7.96, 28.68], [2.92, 6.51, 27.26], [1.21, 7.96, 27.25], [0.33, 6.52, 25.79], [3.8, 7.96, 25.8], [2.92, 6.52, 24.39], [1.19, 7.96, 24.34], [0.34, 6.52, 22.85], [3.77, 7.99, 22.89], [2.86, 6.52, 21.6], [1.19, 7.96, 21.28]], "relaxed_positions_A": [[5.0, 3.41, 6.89], [2.79, 10.63, 6.89], [3.64, 1.24, 6.9], [4.15, 8.45, 6.9], [1.37, 5.52, 7.35], [1.23, 12.74, 7.34], [1.09, 0.95, 7.58], [1.51, 8.17, 7.58], [4.0, 6.04, 7.77], [3.79, 13.26, 7.77], [2.59, 3.42, 8.18], [0.01, 10.64, 8.18], [0.14, 3.82, 9.52], [2.45, 11.04, 9.51], [4.04, 1.19, 9.56], [3.75, 8.41, 9.56], [1.43, 6.34, 9.88], [1.17, 13.56, 9.88], [1.48, 1.69, 10.02], [1.11, 8.91, 10.02], [4.05, 5.96, 10.39], [3.74, 13.18, 10.39], [2.79, 3.7, 11.07], [5.0, 10.92, 11.07], [2.67, 0.69, 12.16], [5.12, 7.91, 12.16], [0.17, 2.3, 12.25], [2.42, 9.51, 12.25], [2.42, 12.14, 12.42], [0.17, 4.92, 12.42], [5.12, 13.74, 12.5], [2.67, 6.52, 12.5], [5.02, 10.74, 13.64], [2.77, 3.52, 13.64], [3.74, 8.5, 14.26], [4.05, 1.28, 14.26], [1.14, 12.75, 14.66], [1.45, 5.53, 14.66], [1.18, 8.17, 14.82], [1.42, 0.94, 14.8], [3.78, 13.27, 14.99], [4.01, 6.06, 15.0], [2.54, 10.68, 15.31], [0.07, 3.44, 15.26], [0.06, 10.98, 16.75], [2.52, 3.74, 16.57], [4.06, 8.44, 16.89], [3.76, 1.13, 16.89], [1.37, 13.43, 17.06], [1.26, 6.31, 17.1], [1.47, 8.98, 17.28], [1.07, 1.64, 17.28], [4.04, 13.06, 17.62], [3.87, 5.95, 17.61], [2.79, 10.88, 18.53], [4.91, 3.64, 18.36], [2.58, 7.83, 19.25], [0.06, 0.96, 19.85], [0.23, 9.45, 19.76], [2.48, 2.32, 19.29], [2.3, 4.92, 19.34], [0.2, 12.23, 19.84], [5.17, 6.39, 19.91], [2.49, 13.95, 19.33], [0.21, 9.4, 31.55], [3.92, 10.84, 31.51], [2.96, 9.4, 30.25], [1.23, 10.84, 30.24], [0.35, 9.4, 28.74], [3.81, 10.84, 28.72], [2.94, 9.4, 27.3], [1.23, 10.84, 27.29], [0.35, 9.4, 25.82], [3.82, 10.84, 25.83], [2.94, 9.4, 24.38], [1.2, 10.84, 24.35], [0.33, 9.41, 22.84], [3.81, 10.84, 22.91], [2.9, 9.42, 21.47], [1.15, 10.85, 21.4], [0.21, 12.29, 31.55], [3.92, 13.73, 31.51], [2.96, 12.29, 30.25], [1.23, 13.73, 30.24], [0.35, 12.29, 28.74], [3.81, 13.73, 28.72], [2.94, 12.29, 27.3], [1.23, 13.73, 27.29], [0.35, 12.28, 25.82], [3.82, 13.72, 25.85], [2.94, 12.28, 24.39], [1.21, 13.72, 24.37], [0.33, 12.28, 22.86], [3.81, 13.7, 22.95], [2.89, 12.27, 21.5], [1.23, 13.73, 21.4], [0.21, 0.74, 31.55], [3.92, 2.18, 31.51], [2.96, 0.74, 30.25], [1.23, 2.18, 30.24], [0.35, 0.74, 28.74], [3.81, 2.18, 28.72], [2.94, 0.74, 27.3], [1.23, 2.18, 27.29], [0.36, 0.74, 25.83], [3.83, 2.18, 25.86], [2.95, 0.73, 24.43], [1.22, 2.18, 24.38], [0.35, 0.74, 22.88], [3.86, 2.19, 22.99], [2.9, 0.75, 21.64], [1.3, 2.14, 21.48], [0.21, 3.63, 31.55], [3.92, 5.07, 31.51], [2.96, 3.63, 30.25], [1.23, 5.07, 30.24], [0.35, 3.63, 28.74], [3.81, 5.07, 28.72], [2.94, 3.63, 27.3], [1.23, 5.07, 27.29], [0.36, 3.63, 25.83], [3.83, 5.07, 25.86], [2.96, 3.63, 24.42], [1.22, 5.07, 24.38], [0.39, 3.62, 22.87], [3.86, 5.07, 22.99], [2.95, 3.63, 21.62], [1.29, 5.1, 21.5], [0.21, 6.52, 31.55], [3.92, 7.96, 31.51], [2.96, 6.52, 30.25], [1.23, 7.96, 30.24], [0.35, 6.51, 28.74], [3.81, 7.96, 28.72], [2.94, 6.51, 27.3], [1.23, 7.96, 27.29], [0.36, 6.52, 25.83], [3.82, 7.97, 25.84], [2.95, 6.52, 24.42], [1.21, 7.97, 24.36], [0.35, 6.51, 22.89], [3.82, 7.98, 22.94], [2.87, 6.51, 21.64], [1.23, 7.95, 21.33]], "largest_force_eV_per_A": 0.01}, "run_times": ["structure search with the learned potential PET-MAD and D3 (144 atoms): 424 s on 16 vCPUs (AMD EPYC).", "r²SCAN+rVV10 relaxation of a slab in our DFT code, 7 runs (64 to 144 atoms): 72 to 706 s each on 16 vCPUs (AMD EPYC).", "r²SCAN+rVV10 single point of a slab in our DFT code, 7 runs (64 to 144 atoms): 35 to 210 s each on 16 vCPUs (AMD EPYC)."]}